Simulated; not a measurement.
{"material": "amorphous Zn₃₀In₂₆Sn₂₃Ga₂₁ oxide", "family": "amorphous oxide semiconductors", "design": {"base": "In", "second": "Zn", "second_percent": 30, "third": "Ga", "third_percent": 21, "fourth": "Sn", "fourth_percent": 23}, "nominal_atomic_percent": {"Ga": 8.52, "In": 10.55, "O": 59.43, "Sn": 9.33, "Zn": 12.17}, "method": "The learned potential PET-MAD-S 1.6 cooled 6 melts of about 100 atoms (starting temperature 3400 to 3900 K) at 75 to 86 K/ps, with its pressure corrected to DFT's, to 45% of their starting temperature, and then to 300 K in a few ps. r²SCAN+rVV10 then relaxed each glass's atoms and volume at 0 K. Springs kept the hot anions from pairing. So fast a quench leaves more disorder than a real glass has, and the composition may really crystallise or unmix. VASP then calculated the cells in r²SCAN+rVV10 at one k-point, without spin. A cell counts as relaxed if no force is over 0.15 eV/Å. A learned potential proposes how the ions follow a strain or a field, and directions in which it slides are pinned. That can leave one cell's modulus a fifth too high. The moduli are Voigt's averages, an upper bound. Neighbours are counted within 1.32 times the cation's usual distance to its three nearest anions, and their means are over the cations. The mean bond length averages each kind of bond's median. The formation energy is from the elements' crystals and molecules, whose runs had their own cutoff and k-meshes, with no correction. The electrons' responses are plain r²SCAN's. ε∞ is from our DFT code, by perturbation theory on a 3×3×3 mesh, with the cells as VASP had relaxed them. The ions' part of κ is VASP's, with Born charges from a finite field at one k-point. The spectrum is VASP's, of independent electrons on a 3×3×3 mesh, with the empty bands raised by HSE06's shift. Tauc's line is fitted where α is 30,000 to 200,000 per cm, and no gap is given where it ends well below the cells' lowest transitions. The index is at 633 nm, from our DFT code's ε∞, with that spectrum's dispersion.", "check_against_measurements": {"summary": "Against measurements on dense films and bulk glasses of oxides and oxynitrides, this method's mean error, and its root-mean-square error in a change, were: density 1% low and 5% (45 cases); Young's modulus 18% low and 21% (29 cases); index 1% high and 3% (34 cases); dielectric constant κ 3% low and 37% (76 cases); Tauc gap 13% low and 23% (31 cases, and 1 with no value). Over amorphous materials of all sorts, they were 1% high and 2% for 50 bond lengths, and 1% high and 13% for 53 coordination numbers. No formation energy or thermal conductivity was compared. Those cases had ε∞ from VASP's finite field at one k-point, so the index and κ with our DFT code's ε∞ haven't been compared with measurements.", "properties": {"density": {"bar": "met", "least_change_taken_as_resolved": "12%"}, "Young's modulus": {"bar": "missed, with an error in a change of 21% (23% among films), against a bar of 11% and 64% for predicting no change", "least_change_taken_as_resolved": "26%"}, "refractive index": {"bar": "missed, with an error in a change of 4.1% among films, against a bar of 3.5% and 19% for predicting no change", "least_change_taken_as_resolved": "7%"}, "dielectric constant κ": {"bar": "missed, with an error in a change of 37% (45% among films), against a bar of 15% and 90% for predicting no change", "least_change_taken_as_resolved": "57%"}, "mean bond length": {"bar": "missed, with an error in a change of 2.7% among films, against a bar of 2% and 22% for predicting no change", "least_change_taken_as_resolved": "4%"}, "mean coordination number": {"bar": "missed, with an error in a change of 13% (15% among films), against a bar of 10% and 69% for predicting no change", "least_change_taken_as_resolved": "17%"}}}, "density_g_per_cm3": {"mean": 6.204, "standard_error": 0.038, "cells": 6}, "youngs_modulus_gpa": {"mean": 107.235, "standard_error": 4.123, "cells": 5}, "refractive_index": {"mean": 2.103, "standard_error": 0.01, "cells": 4}, "static_dielectric_constant": {"mean": 14.03, "standard_error": 0.563, "cells": 4}, "mean_coordination": {"mean": 5.082, "standard_error": 0.019, "cells": 6}, "mean_bond_length_angstrom": {"mean": 2.043, "standard_error": 0.003, "cells": 6}, "formation_energy_ev_per_atom": {"mean": -1.769, "standard_error": 0.006, "cells": 6}, "reuss_lower_bound_on_youngs_modulus_gpa": 97.881, "neighbours": {"Ga": {"O": {"number": 4.627, "median_distance_angstrom": 1.899}}, "In": {"O": {"number": 5.524, "median_distance_angstrom": 2.147}}, "O": {"Ga": {"number": 0.663, "median_distance_angstrom": 1.899}, "In": {"number": 0.978, "median_distance_angstrom": 2.147}, "Sn": {"number": 0.899, "median_distance_angstrom": 2.061}, "Zn": {"number": 0.93, "median_distance_angstrom": 2.018}}, "Sn": {"O": {"number": 5.714, "median_distance_angstrom": 2.061}}, "Zn": {"O": {"number": 4.534, "median_distance_angstrom": 2.018}}}, "notes_on_the_results": {"remarks": ["Cell 5 gave no elastic constants. They came out unstable, which this method's noise can cause.", "HSE06's highest filled and lowest empty levels at Γ, which may be a defect's, lie 2.41, 2.38, 2.44, 2.37 eV apart in the cells. It puts the six levels on each side of the gap 1.18 eV further apart, on average, than r²SCAN does.", "No Tauc gap is given, since the fitted line ends below the cells' lowest transitions.", "The cells' own indices are 2.116, 2.077, 2.095, 2.123, and those cells' mean density is 6.174 g/cm³."]}, "run_times": ["r²SCAN response to a field in our DFT code, 4 runs (99 to 103 atoms): 27 to 38 s each on one H100."]}